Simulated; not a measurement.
{"material": "amorphous Ta₆₃Zr₃₇ oxide", "family": "optical oxide films and glasses", "design": {"base": "Ta", "second": "Zr", "second_percent": 37, "third": null, "third_percent": 0, "fourth": null, "fourth_percent": 0}, "nominal_atomic_percent": {"O": 69.83, "Ta": 19.0, "Zr": 11.16}, "method": "One cell of this glass, which learned potentials quenched from the melt and DFT then relaxed. One cell's values scatter about the glass's. Springs kept the hot anions from pairing. So fast a quench leaves more disorder than a real glass has, and the composition may really crystallise or unmix. VASP then calculated the cells in r²SCAN+rVV10 at one k-point, without spin. A cell counts as relaxed if no force is over 0.15 eV/Å. A learned potential proposes how the ions follow a strain or a field, and directions in which it slides are pinned. That can leave one cell's modulus a fifth too high. The moduli are Voigt's averages, an upper bound. Neighbours are counted within 1.32 times the cation's usual distance to its three nearest anions, and their means are over the cations. The mean bond length averages each kind of bond's median. The formation energy is from the elements' crystals and molecules, whose runs had their own cutoff and k-meshes, with no correction. The electrons' responses are plain r²SCAN's. The spectrum is of independent electrons on a finer mesh, with the empty bands raised by HSE06's shift. Tauc's line is fitted where α is 30,000 to 200,000 per cm, and no gap is given where it ends well below the cells' lowest transitions. The index is at 633 nm, from ε∞ in a finite field, with that spectrum's dispersion.", "check_against_measurements": {"summary": "Against measurements on dense films and bulk glasses of oxides and oxynitrides, this method's mean error, and its root-mean-square error in a change, were: density 1% low and 5% (45 cases); Young's modulus 18% low and 21% (29 cases); index 1% high and 3% (34 cases); dielectric constant κ 3% low and 37% (76 cases); Tauc gap 13% low and 23% (31 cases, and 1 with no value). Over amorphous materials of all sorts, they were 1% high and 2% for 50 bond lengths, and 1% high and 13% for 53 coordination numbers. No formation energy or thermal conductivity was compared.", "properties": {"density": {"bar": "met", "least_change_taken_as_resolved": "12%"}, "Young's modulus": {"bar": "missed, with an error in a change of 21% (23% among films), against a bar of 11% and 64% for predicting no change", "least_change_taken_as_resolved": "26%"}, "refractive index": {"bar": "missed, with an error in a change of 4.1% among films, against a bar of 3.5% and 19% for predicting no change", "least_change_taken_as_resolved": "7%"}, "dielectric constant κ": {"bar": "missed, with an error in a change of 37% (45% among films), against a bar of 15% and 90% for predicting no change", "least_change_taken_as_resolved": "57%"}, "Tauc gap": {"bar": "missed, with an error in a change of 23%, against a bar of 9% and 39% for predicting no change", "least_change_taken_as_resolved": "26%"}, "mean bond length": {"bar": "missed, with an error in a change of 2.7% among films, against a bar of 2% and 22% for predicting no change", "least_change_taken_as_resolved": "4%"}, "mean coordination number": {"bar": "missed, with an error in a change of 13% (15% among films), against a bar of 10% and 69% for predicting no change", "least_change_taken_as_resolved": "17%"}}}, "known_limit": "In the comparison with measurements, five of nine films with much La or Zr had a calculated κ of 1.6 to 1.8 times the measured one, though two of LaLuO₃ had a third too little. So a rise in κ that comes from adding either may not be real.", "atoms_in_the_cell": {"O": 67, "Ta": 18, "Zr": 11}, "density_g_per_cm3": 6.969, "youngs_modulus_gpa": 103.177, "mean_coordination": 5.897, "mean_bond_length_angstrom": 2.031, "formation_energy_ev_per_atom": -3.247, "static_dielectric_constant": 19.242, "refractive_index": 2.131, "tauc_gap_ev": 4.921, "bulk_modulus_gpa": 80.729, "shear_modulus_gpa": 40.085, "electronic_dielectric_constant": 4.368, "hse06_gap_between_levels_at_gamma_ev": 4.909, "failures": [], "structure_from_the_learned_potential": {"cubic_cell_side_angstrom": 10.861, "positions_angstrom": {"O": [[10.72, 9.558, 9.551], [2.279, 5.567, 9.695], [0.151, 7.666, 6.437], [4.621, 10.73, 4.191], [3.79, 7.668, 4.975], [6.563, 8.206, 5.097], [3.642, 0.998, 7.341], [4.102, 3.293, 9.588], [1.393, 10.587, 0.999], [9.036, 1.563, 7.849], [3.471, 8.906, 2.085], [10.046, 2.242, 5.659], [7.361, 1.435, 4.026], [1.762, 5.584, 1.519], [9.628, 8.263, 4.317], [8.551, 3.304, 10.001], [5.461, 1.282, 9.451], [6.151, 1.322, 6.374], [5.301, 2.678, 3.01], [8.998, 3.24, 1.949], [5.25, 5.913, 10.228], [7.707, 7.139, 2.666], [4.349, 0.389, 0.857], [4.431, 9.394, 9.856], [10.715, 10.516, 5.939], [0.971, 5.398, 5.618], [5.133, 9.1, 7.023], [9.07, 5.918, 5.798], [6.081, 4.402, 8.114], [5.135, 5.945, 2.372], [4.412, 2.884, 5.404], [0.282, 4.009, 7.781], [0.59, 0.431, 8.179], [6.215, 3.601, 0.25], [3.502, 3.146, 1.244], [1.859, 10.742, 4.229], [1.997, 9.144, 7.455], [10.298, 7.592, 0.644], [1.454, 7.843, 3.821], [7.757, 5.413, 0.936], [6.826, 7.098, 7.301], [5.682, 5.543, 5.577], [7.738, 7.018, 10.022], [9.851, 1.037, 0.516], [7.651, 3.409, 6.145], [7.911, 10.058, 2.719], [8.589, 5.222, 8.14], [3.109, 4.659, 3.858], [2.428, 0.049, 9.731], [10.111, 0.892, 3.346], [0.764, 2.953, 1.426], [0.387, 2.269, 9.675], [10.22, 5.744, 3.217], [10.544, 4.959, 0.024], [7.338, 4.635, 3.809], [1.488, 2.087, 6.28], [9.068, 8.649, 7.936], [2.131, 8.078, 10.811], [10.797, 6.92, 9.112], [3.413, 4.085, 7.371], [3.998, 6.608, 7.703], [7.999, 10.148, 5.828], [1.537, 2.75, 3.864], [8.291, 9.605, 10.775], [6.796, 1.111, 0.877], [6.895, 10.059, 8.604], [5.958, 8.787, 0.984]], "Ta": [[1.006, 6.586, 0.014], [5.02, 2.255, 0.231], [8.582, 5.032, 2.558], [0.14, 6.901, 4.583], [7.9, 8.588, 3.818], [9.214, 8.192, 10.06], [0.137, 9.433, 7.395], [7.269, 9.026, 7.158], [10.809, 2.159, 7.57], [10.108, 3.178, 0.149], [7.47, 5.16, 6.525], [3.121, 9.809, 0.453], [0.512, 0.336, 10.283], [3.933, 5.172, 9.026], [5.461, 1.47, 4.491], [0.578, 1.176, 4.57], [5.004, 7.283, 6.288], [2.141, 3.865, 2.223]], "Zr": [[3.588, 10.115, 8.14], [8.427, 1.048, 2.122], [6.196, 6.899, 1.013], [6.306, 10.321, 10.58], [10.446, 5.826, 7.441], [3.104, 9.234, 3.914], [7.293, 4.845, 9.77], [8.21, 1.373, 6.018], [2.355, 3.828, 5.642], [5.188, 4.578, 3.732], [4.862, 2.466, 7.665]]}}, "structure_relaxed_by_dft": {"cubic_cell_side_angstrom": 10.831, "positions_angstrom": {"O": [[10.719, 9.525, 9.515], [2.254, 5.54, 9.684], [0.148, 7.666, 6.416], [4.617, 10.673, 4.174], [3.749, 7.608, 4.965], [6.512, 8.108, 5.073], [3.65, 1.006, 7.282], [4.08, 3.262, 9.56], [1.411, 10.567, 1.013], [9.014, 1.515, 7.82], [3.499, 8.87, 2.091], [10.019, 2.287, 5.644], [7.357, 1.445, 4.005], [1.747, 5.602, 1.542], [9.607, 8.25, 4.283], [8.541, 3.284, 9.934], [5.437, 1.264, 9.416], [6.165, 1.284, 6.34], [5.305, 2.663, 2.974], [8.948, 3.242, 1.942], [5.23, 5.896, 10.209], [7.702, 7.108, 2.673], [4.351, 0.398, 0.867], [4.437, 9.365, 9.825], [10.611, 10.538, 5.946], [0.973, 5.398, 5.611], [5.113, 9.069, 6.993], [9.06, 5.912, 5.758], [6.058, 4.394, 8.086], [5.104, 5.93, 2.37], [4.419, 2.869, 5.376], [0.307, 4.013, 7.759], [0.597, 0.44, 8.175], [6.21, 3.594, 0.22], [3.502, 3.183, 1.244], [1.839, 10.693, 4.248], [1.992, 9.151, 7.395], [10.258, 7.582, 0.661], [1.445, 7.83, 3.781], [7.722, 5.388, 0.933], [6.797, 7.056, 7.29], [5.625, 5.494, 5.585], [7.717, 7.005, 9.997], [9.833, 1.044, 0.52], [7.638, 3.359, 6.153], [7.849, 10.035, 2.701], [8.569, 5.21, 8.085], [3.099, 4.652, 3.876], [2.444, 0.058, 9.705], [10.065, 0.893, 3.348], [0.76, 2.952, 1.434], [0.402, 2.279, 9.654], [10.207, 5.701, 3.204], [10.509, 4.959, 0.041], [7.325, 4.645, 3.872], [1.484, 2.055, 6.278], [9.041, 8.625, 7.909], [2.132, 8.071, 10.781], [10.767, 6.92, 9.097], [3.414, 4.067, 7.349], [3.948, 6.6, 7.711], [7.947, 10.047, 5.723], [1.539, 2.744, 3.867], [8.29, 9.618, 10.732], [6.78, 1.127, 0.861], [6.883, 10.036, 8.553], [5.968, 8.776, 0.978]], "Ta": [[0.998, 6.577, 0.03], [5.006, 2.251, 0.25], [8.542, 5.043, 2.57], [0.134, 6.889, 4.561], [7.865, 8.591, 3.831], [9.192, 8.182, 10.027], [0.124, 9.42, 7.39], [7.222, 8.973, 7.117], [10.78, 2.164, 7.558], [10.07, 3.173, 0.164], [7.45, 5.126, 6.458], [3.131, 9.767, 0.461], [0.531, 0.346, 10.263], [3.914, 5.148, 9.012], [5.452, 1.45, 4.476], [0.573, 1.173, 4.57], [4.963, 7.238, 6.28], [2.13, 3.876, 2.235]], "Zr": [[3.585, 10.106, 8.111], [8.398, 1.052, 2.114], [6.178, 6.88, 1.015], [6.3, 10.304, 10.532], [10.423, 5.828, 7.419], [3.091, 9.189, 3.915], [7.286, 4.836, 9.725], [8.225, 1.327, 5.976], [2.333, 3.817, 5.648], [5.167, 4.555, 3.721], [4.883, 2.46, 7.65]]}}, "run_times": ["melt and quench on the learned potential PET-MAD-S 1.6 (with VASP's single points, to correct its pressure), 6 runs (96 to 103 atoms): 4,126 to 9,332 s each on 4 vCPUs (AMD EPYC, Intel Xeon).", "r²SCAN+rVV10 relaxation in VASP, 6 runs (96 to 103 atoms): 479 to 1,130 s each on 16 vCPUs (AMD EPYC).", "r²SCAN response to a field in VASP, 4 runs (96 to 103 atoms): 1,550 to 2,889 s each on 16 vCPUs (AMD EPYC, Intel Xeon).", "r²SCAN+rVV10 force constants in VASP, 4 runs (96 to 103 atoms): 409 to 941 s each on 16 vCPUs (AMD EPYC, Intel Xeon).", "r²SCAN+rVV10 elastic constants in VASP, 6 runs (96 to 103 atoms): 674 to 1,618 s each on 16 vCPUs (AMD EPYC, Intel Xeon).", "HSE06 levels in VASP, 4 runs (96 to 103 atoms): 156 to 503 s each on 16 vCPUs (AMD EPYC, Intel Xeon).", "r²SCAN optical spectrum in VASP, 4 runs (96 to 103 atoms): 439 to 1,240 s each on 16 vCPUs (AMD EPYC, Intel Xeon)."]}